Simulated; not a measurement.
{"formula": "C8H6Cl2O2", "space_group": "P-1", "property": "refractive index and optical absorption", "method": {"name": "r²SCAN+rVV10 by independent particles, moved to HSE06's gap, without excitons, local fields, phonons or spin–orbit coupling", "program": "dft", "known_error": "In our tests on three crystals of molecules or rare-gas atoms the refractive index was 6 to 9% too high, partly because their relaxed cells are denser than the measured ones."}, "notes": ["Local fields, which are strong in a molecule or a molecular ion, would lower the index most along its bonds, and can halve the birefringence, though they hardly changed a carbonate's.", "The onsets rest on HSE06's gap, which is too narrow in such crystals, and leave out excitons, which lower a real edge and so take back much of that error, or reverse it. In our two tests, that gap lay 0.3 and 0.4 eV above the measured edge of absorption.", "Coordinates of k are in the reciprocal axes of the conventional cell.", "The remaining notes are on the crystal's structure and ground state.", "In a crystal of molecules, the gap in r²SCAN+rVV10 was typically 35 to 45% narrower than by G₀W₀ in our tests."], "values": {"refractive_index_at_long_wavelengths": 1.79, "electronic_permittivity": 3.19, "refractive_index_at_589_nm": 1.83, "refractive_index_at_589_nm_by_polarisation": {"at 24° from a": 1.56, "at 45° from b": 1.88, "at 40° from c": 2.02}, "birefringence_at_long_wavelengths": 0.407, "birefringence_at_589_nm": 0.455, "abbe_number": 24, "onset_of_direct_absorption_at_1_per_μm_eV": 4.54, "onset_above_band_gap_eV": 0.17, "onset_of_direct_absorption_at_10_per_μm_eV": 4.54, "direct_absorption_at_589_nm_per_μm": 0, "efficiency_of_an_ideal_solar_cell_0.5_μm_thick_by_direct_absorption_percent": 0.0}, "structure": {"cell": {"a": 3.716, "b": 6.968, "c": 15.672, "alpha": 76.91, "beta": 88.74, "gamma": 82.39}, "sites": [["C", "2i", 0.0067, 0.1375, 0.1529], ["C", "2i", 0.0401, 0.7312, 0.2203], ["C", "2i", 0.103, 0.1377, 0.7283], ["C", "2i", 0.12, 0.9331, 0.7632], ["C", "2i", 0.1563, 0.0065, 0.1032], ["C", "2i", 0.1711, 0.8037, 0.1376], ["C", "2i", 0.2252, 0.2336, 0.6394], ["C", "2i", 0.2661, 0.2266, 0.4903], ["H", "2i", 0.0113, 0.7039, 0.8733], ["H", "2i", 0.0513, 0.573, 0.2469], ["H", "2i", 0.1099, 0.3723, 0.4675], ["H", "2i", 0.2071, 0.1258, 0.4505], ["H", "2i", 0.2587, 0.0633, 0.0384], ["H", "2i", 0.4465, 0.7584, 0.5105], ["O", "2i", 0.1583, 0.1376, 0.5782], ["O", "2i", 0.3603, 0.3869, 0.6244], ["Cl", "2i", 0.309, 0.7566, 0.7079], ["Cl", "2i", 0.3599, 0.6379, 0.0759]], "relaxed_in": "r²SCAN+rVV10", "starting_structure": "a measured one from the Crystallography Open Database"}, "ground_state": {"method": "r²SCAN+rVV10", "program": "dft", "energy_above_hull_meV_per_atom": 268, "magnetic_order": "none"}, "notes_on_the_results": {"notes": ["Every transition is moved up by 0.82 eV, which makes the least direct gap 4.54 eV, as in HSE06. The band gap in HSE06 is 4.37 eV, and without phonons nothing is absorbed between the two.", "The transition across r²SCAN+rVV10's least direct gap, at a point near k = (0.05, 0.26, −0.35), is weak: its Kane energy 2|p|²/m is 0.63 eV, as a mean over polarisations. The first transition at that point whose mean Kane energy is 1 eV or more lies 0.60 eV higher. But absorption is strong just above that gap, so the transition across the least direct gap doesn't describe the edge.", "Some polarisation reaches 1 per μm at 4.54 eV, and at 5.25 eV all of them do, a spread of 0.70 eV. The first polarisation lies at 23° from b and the last at 6° from b, 28° apart.", "Up to 12 eV, the mean ε₂, smoothed by 0.1 eV, has 6 peaks, of which the lowest in energy and the most prominent are 2.5 at 4.7 eV, 5.9 at 5.5 eV, 2.0 at 6.5 eV and 3.3 at 11.0 eV.", "The remaining notes are on the crystal's structure and ground state.", "Its volume ends 5% smaller than in the measured structure from which it began. The calculation leaves out thermal and zero-point expansion."]}, "run_times": {"this_property": ["HSE06 single point with band energies (36 atoms, 18 k-points, bands at 10 k-points): 23 s on 16 vCPUs (AMD EPYC).", "r²SCAN+rVV10 single point with independent-particle optics (36 atoms, 48 k-points, 12-point k-mesh for the optics, 156 bands, k·p interpolation between the k-points): 60 s on 16 vCPUs (Intel Xeon).", "r²SCAN+rVV10 single point with independent-particle optics (36 atoms, 48 k-points, 1 k-point for the optics, 57 empty bands): 19 s on 16 vCPUs (AMD EPYC).", "Together these used 27 vCPU-minutes."]}}